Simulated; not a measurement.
{"formula": "NaCu2SbCl6", "space_group": "R-3", "property": "relaxed structure and formation energy", "method": {"name": "r²SCAN+rVV10", "program": "dft"}, "notes": ["A learned potential took the relaxation's first steps, and DFT finished it. No distortion of lower symmetry was looked for, except any that an order of spins or orbitals brings, so the crystal may be unstable against one.", "The values with spin–orbit coupling rest on a further run, with no atom moved. All the others leave it out.", "The hull is built from a list of measured and predicted phases of these elements, in the same method. Most of those were relaxed by a learned potential and then loosely by DFT, which in a few left the potential's cell as it was.", "In our tests the cohesive energies of 22 transition metals missed by 0.4 eV per atom on average, and a compound carries its elements' errors in proportion.", "The formation energy is relative to bcc Na, fcc Cu, rhombohedral Sb and Cl₂ molecules.", "Our list of phases has no other structure of this formula, so none was compared.", "r²SCAN binds monovalent Cu in halides too weakly against divalent Cu and the metal, by 0.3 to 0.5 eV for each Cu atom in our tests against measurement. So it makes the real CuCl, CuBr and CuI unstable, and halides with less Cu too stable.", "r²SCAN+rVV10 puts Cu's and Ag's filled d levels too high, so such a compound's gap is typically 1 to 2 eV too narrow, and can close.", "With spin–orbit coupling a gap in r²SCAN+rVV10 is usually too narrow, so it needn't be nearer the real one than the gap without."], "structure": {"cell": {"a": 6.675, "c": 18.459}, "sites": [["Na", "3a", 0, 0, 0], ["Cu", "6c", 0, 0, 0.2459], ["Sb", "3b", 0, 0, 0.5], ["Cl", "18f", 0.0012, 0.3385, 0.0846]], "relaxed_in": "r²SCAN+rVV10", "before_relaxation": {"source": "a calculated one from the Alexandria database", "space_group": "R-3", "cell": {"a": 6.749, "c": 19.569}, "sites": [["Na", "3a", 0, 0, 0], ["Cu", "6c", 0, 0, 0.245], ["Sb", "3b", 0, 0, 0.5], ["Cl", "18f", 0.003, 0.3442, 0.0867]]}}, "values": {"formation_energy_eV_per_atom": -1.068, "energy_above_hull_meV_per_atom": 54, "cohesive_energy_eV_per_atom": 3.07, "band_gap_eV": 2.14, "gap_is_direct": false, "least_direct_gap_eV": 2.26, "density_g_per_cm3": 3.39, "volume_Å3_per_atom": 23.74, "magnetic_order": "none", "formation_energy_with_spin_orbit_eV_per_atom": -1.064, "band_gap_with_spin_orbit_eV": 2.02, "least_direct_gap_with_spin_orbit_eV": 2.09, "dimensions_of_bonding": 3, "is_polar": false, "nearest_neighbours_Å": {"Cu–Cl": 2.22, "Sb–Cl": 2.67, "Na–Cl": 2.74}, "neighbours": {"Na": "6 Cl at 2.74 Å [NaCl₆ octahedron]", "Cu": "3 Cl at 2.22 Å [CuCl₃ trigonal plane]", "Sb": "6 Cl at 2.67 Å [SbCl₆ octahedron]", "Cl": "1 Cu at 2.22 Å, 1 Sb at 2.67 Å and 1 Na at 2.74 Å"}, "lowest_mixture_of_other_formulas": [{"formula": "SbCl3", "space_group": "Pnma", "share_of_atoms": 0.4, "formation_energy_eV_per_atom": -1.099, "structure_is_from": "the Materials Project"}, {"formula": "Cu3Cl4", "space_group": "I-42m", "share_of_atoms": 0.35, "formation_energy_eV_per_atom": -0.725, "structure_is_from": "OQMD"}, {"formula": "NaCl", "space_group": "Fm-3m", "share_of_atoms": 0.2, "formation_energy_eV_per_atom": -2.147, "structure_is_from": "the Materials Project"}, {"formula": "Cu", "share_of_atoms": 0.05}], "energy_above_that_mixture_meV_per_atom": 54}, "notes_on_the_results": {"notes": ["Through its 6 Cl, Na shares corners with 6 Cu and 6 Sb. Through its 3 Cl, Cu shares corners with 3 Na and 3 Sb. Through its 6 Cl, Sb shares corners with 6 Na and 6 Cu.", "No moments survive from a start with parallel spins.", "The band gap is indirect, from the zone-boundary point k = (0, 0.5, 1) to the zone-boundary point k = (0, 0, 1.5). The least direct gap lies at the zone-boundary point k = (0, 0, 1.5). Here k is in the reciprocal axes of the conventional cell."], "on_the_method": {"known_error": "On compounds with a large volume per atom in our tests, it missed measured formation enthalpies by 0.06 eV per atom and volumes by 1.7% on average. Its competing phases and elements may have used any of our builds. Put on one zero, their energies agreed within 0.13 meV per atom in nine of ten, but about one magnetic run in fifty ended in another state."}}, "run_times": {"relaxation_and_ground_state": ["The learned potential PET-MAD, first guess at the structure, which DFT may not use (10 atoms): 11 s on 4 vCPUs (Intel Xeon).", "r²SCAN+rVV10 single point, 3 runs (10 atoms): from 6 s (3×3×3 k-mesh) to 18 s (196 k-points) on 4 vCPUs (Intel Xeon), summing to 33 s.", "r²SCAN+rVV10 relaxation (10 atoms, 50 k-points, 6 steps): 7 s on 16 vCPUs (Intel Xeon).", "r²SCAN+rVV10 single point with band energies, 2 runs (10 atoms, 50 k-points): 9 s (bands at 10 k-points) and 12 s (bands at 41 k-points) on 4 vCPUs (Intel Xeon).", "r²SCAN+rVV10+SOC single point with band energies, 2 runs (10 atoms, 3×3×3 k-mesh): 6 s (bands at 10 k-points) and 8 s (with a search for the band edges over many further k-points) on 16 vCPUs (Intel Xeon).", "Together these used 9.9 vCPU-minutes."]}}